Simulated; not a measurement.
{"formula": "Pd2CuIn", "space_group": "Pmmn", "property": "Bader charges", "method": {"name": "r²SCAN, with Bader's analysis of the density", "program": "our DFT code", "known_error": "In our tests on over 100 crystals, our DFT code's and VASP's mean charges of an element differed by 0.01 e in the median, and by about 0.3 e at most, in perchlorates, where our DFT code's match a calculation with all the electrons."}, "notes": ["A Bader charge is not an oxidation state: in a salt it's usually smaller, and in an alloy it also counts how the atoms share the space.", "Our own script averages the atoms' charges, and gives any maximum of the density on a bond between two like atoms of a non-metal or metalloid to those atoms.", "Electrons between the atoms, as in an electride, count as an atom's unless the density has a maximum there."], "caution": "The crystal's structure or ground state is in some doubt; see the notes after the results.", "values": {"mean_charges_e": {"Pd": -0.45, "Cu": 0.16, "In": 0.74}, "mean_basin_volumes_Å3": {"Pd": 17.0, "Cu": 12.2, "In": 14.8}}, "structure": {"origin_choice": 2, "cell": {"a": 4.547, "b": 5.815, "c": 4.612}, "sites": [["Pd", "4e", 0.25, -0.0001, 0.211], ["Cu", "2a", 0.25, 0.25, 0.7182], ["In", "2b", 0.25, 0.75, 0.7082]], "relaxed_in": "r²SCAN", "starting_structure": "a calculated one from the Alexandria database"}, "ground_state": {"method": "r²SCAN", "program": "our DFT code", "energy_above_hull_meV_per_atom": 16, "magnetic_order": "none"}, "notes_on_the_results": {"notes": ["The remaining notes are on the crystal's structure and ground state.", "The crystal lies 16 meV per atom above another structure of this formula, one from OQMD in space group I4/mmm."]}, "run_times": {"this_property": ["Our DFT code, r²SCAN single point with Bader charges (8 atoms, 756 k-points): 61 s on 4 vCPUs (Intel Xeon)."]}}